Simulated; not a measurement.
{"formula": "MgNiSn2", "space_group": "Cmcm", "property": "orbital make-up of the electronic states", "method": {"name": "r²SCAN, with Löwdin's projections of the states", "program": "our DFT code", "known_error": "In our tests on 61 crystals, our DFT code and VASP agreed within 0.05 eV on a centre and 1 point on a share nine times in ten, but another choice of orbitals often changes a share by 10 to 60% of itself, and typically moves a centre by 0.1 eV, or by 0.3 for an early metal's d and 0.7 for a metal's p."}, "notes": ["Our DFT code projects the states on free atoms' orbitals, made orthogonal by Löwdin's method, and our own script averages over energy, so counts and shares are approximate.", "A shell's centre is the mean energy of the middle 80% of its filled states, over all its element's atoms, and its marks are the means around their 10% and 90% points. Its count includes its share of the bonds, so a formally empty shell has one too.", "Energies are from the Fermi level, and states are counted down to −12 eV, or −17 for Sn 5s and Sn 5p. A shell may have gaps between its marks, so its centre is a mean and needn't be a level. Weight in a distant band can pull a mark far out, and the centre too.", "Densities of states are of both spins, and are converged to about 5%, except beside narrow peaks and in dips. Those at the Fermi level are averaged over about 0.1 eV, so beside a steep edge they take in its tail.", "The rest of the states lies in shells that aren't named, such as most elements' outer s, or in no orbital, as between the atoms. Most metals' empty p shells aren't projected on, so their neighbours' counts and shares take in part of that weight.", "These states are calculated without spin–orbit coupling, which would split Sn 5p.", "The remaining notes are on the crystal's structure and ground state.", "r²SCAN puts grey tin, the reference for Sn, about 0.1 eV per atom too far below white tin, the metal (against the real difference in Mehl et al., arXiv:2010.07168). So a metal's formation energy can be about 0.1 eV too high for each Sn atom, as our fit to measured intermetallics also finds, with a wide scatter. That changes its energy above the hull only where elemental Sn is a competing phase."], "caution": "The crystal's structure or ground state is in some doubt; see the notes after the results.", "structure": {"cell": {"a": 4.023, "b": 10.053, "c": 7.803}, "sites": [["Mg", "4c", 0, 0.063, 0.25], ["Ni", "4c", 0, 0.7837, 0.25], ["Sn", "8f", 0, 0.3563, 0.0468]], "relaxed_in": "r²SCAN", "starting_structure": "a guess, made by putting other elements into a known structure and scaling its cell"}, "values": {"filled_shells": {"Ni 3d": {"electrons_per_atom": 9.0, "centre_eV": -2.26, "lower_mark_eV": -3.3, "upper_mark_eV": -1.4}, "Sn 5s": {"electrons_per_atom": 1.5, "centre_eV": -7.75, "lower_mark_eV": -10.7, "upper_mark_eV": -2.4}, "Sn 5p": {"electrons_per_atom": 3.1, "centre_eV": -3.87, "lower_mark_eV": -8.1, "upper_mark_eV": -1.0}}, "states_at_the_fermi_level_per_eV_per_atom": 0.37, "mean_states_per_eV_per_atom_in_ranges_from_the_fermi_level": {"−1.5 to 0 eV": 0.41, "−0.3 to 0 eV": 0.32, "0 to 0.3 eV": 0.41, "0 to 1.5 eV": 0.41}, "shares_at_the_fermi_level_percent": {"Sn 5p": 35, "Ni 3d": 30, "Sn 5s": 17, "the rest": 18}, "states_at_the_fermi_level_per_eV_per_atom_of_its_element": {"Ni 3d": 0.45, "Sn 5s": 0.13, "Sn 5p": 0.26}}, "ground_state": {"method": "r²SCAN", "program": "our DFT code", "energy_above_hull_meV_per_atom": 90, "magnetic_order": "none"}, "notes_on_the_results": {"notes": ["Within 1.5 eV of the Fermi level the density of states, per eV and atom and averaged over about 0.1 eV, is highest (0.65) at the lower end of that range. Within 1.5 eV of the Fermi level it is lowest (0.30) at −0.25 eV.", "The remaining notes are on the crystal's structure and ground state.", "Learned potentials relaxed some other structures of this formula and put them higher, and DFT didn't calculate them, so one may still be lower."]}, "run_times": {"this_property": ["Our DFT code, r²SCAN single point with density of states (8 atoms, 500 k-points, 2,916-point k-mesh for the density of states): 33 s on 16 vCPUs (AMD EPYC)."]}}